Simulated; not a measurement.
{"fragment": "IrCp", "formula": "IrC5H5", "abbreviations": {"Cp": "cyclopentadienyl, C5H5"}, "face": "Ir(111)", "about": "Part of a network of reactions for the thermal atomic layer deposition of Ir on itself. The slab was cut from the crystal at rev-vdW-DF2's lattice (a = 3.859 Å), and is 11.1 Å thick, with its lowest 67% of atoms held. In rev-vdW-DF2's tests of this slab with Cl, CO and an adatom, a finer k-mesh than the energies' moved an energy of adsorption by up to 0.02 eV (1.0%), a wider cell (where the site was the same) by 0.05 eV (2.3%), and more held layers by 0.06 eV (2.9%), where the percentages are of those energies' mean size.", "method": "Plane-wave PAW DFT. rev-vdW-DF2 made the structures and vibrations, from starts that learned potentials proposed, and r²SCAN+rVV10, optB88-vdW and RPBE are single points on those structures. optB88-vdW is close kin to rev-vdW-DF2, so their agreement shows little, and RPBE has no dispersion, so it binds large fragments too weakly. A star marks what is adsorbed. Each fragment is alone in its cell on a clean face, where a film that grows is crowded and rough. Energies are electronic, with no zero-point energy unless they say so. The slab is Ir96, with its lowest 64 atoms held, in a cell of 1.03 nm² by 27.5 Å, with a dipole correction. Its k-mesh is 2×2 shifted for structures and 3×3 shifted for energies, which are extrapolated from a Gaussian smearing of 0.2 eV. Each energy had a search for lower electronic states. rev-vdW-DF2's also tested for a magnet, and the other methods have spin only where it found one. Free molecules and solids were relaxed in rev-vdW-DF2 too, in cells and meshes of their own, and each method has one cutoff for them and the slab. Atoms count as bonded within 1.22 times the sum of their covalent radii plus 0.1 Å, and hollows of different stacking aren't told apart. Wavenumbers are with the slab held still, so by the reduced mass the stretch of a bond to one of its atoms is too low, by up to about half where that atom is much the lighter.", "search": "The learned potential PET-MAD relaxed 112 starts, which were made by docking it at random sites. It then tried 96 changes to the lowest. Another learned potential relaxed 144 more starts. DFT relaxed 2 of the proposed structures.", "known_errors": ["Against 9 binding energies of H, O and small molecules on Ru, Rh and Ir, derived from measurements, the mean absolute error was 0.33 eV (29% of the mean size) in rev-vdW-DF2, 0.49 (43%) in r²SCAN+rVV10, 0.33 (29%) in optB88-vdW and 0.29 (25%) in RPBE. In rev-vdW-DF2, all of them were too strong. RPBE's error is mostly that of NH₃ and two alkanes, which it binds too weakly or not at all. In rev-vdW-DF2, 7 differences between them of over 0.2 eV (0.61 on average) were 25% off, and 100% had the right sign. So rev-vdW-DF2 missed our pass mark (0.2 eV and 25%, with differences under 50% off and 85% right in sign). Trends between faces are barely tested. No measured case had a halogen, a precursor or a large ligand, or was on Mo or a compound.", "In all 26 whole reactions that were checked against tabulated enthalpies (of metal halides, carbonyls and RuO₄), all four methods put the way from the gaseous precursor to the film too far uphill, by a mean 1.6 to 1.9 eV a molecule (47% to 57% of the mean size). Their spread doesn't show this error, and how it's shared among the steps is unknown.", "A random 75 early fragments were searched again, about three times as hard and from another seed. In rev-vdW-DF2 that found a state over 0.1 eV lower (3% of a mean formation energy) in 6 of them, by at most 0.8 eV. The larger ones among them had had about 50 to 65 starts on PET-MAD, where later ones have 112."], "formation_energy_eV": {"reaction": "Ir(solid) + 5 CH4(g) → Ir(Cp)* + 7.5 H2(g)", "rev-vdW-DF2": 4.91, "r²SCAN+rVV10": 5.41, "optB88-vdW": 4.88, "RPBE": 6.06, "range": "1.18 eV, 22% of their mean size (0.53 eV without RPBE)", "signs": "agree"}, "in_rev-vdW-DF2": {"bonded": "Ir to 3 Ir", "bonds_to_the_slab_Å": {"Ir1–Ir(s)": [2.53, 2.54, 2.54]}, "own_bonds_Å": {"Ir1–C2": 2.23, "Ir1–C4": 2.22, "C2–C4": 1.44, "Ir1–C6": 2.24, "C4–C6": 1.44, "Ir1–C8": 2.23, "C6–C8": 1.44, "Ir1–C10": 2.23, "C2–C10": 1.44, "C8–C10": 1.43}, "bader_charge_e": 0.28, "bader_charges_e": {"Ir1": 0.25, "C2": -0.08, "C4": -0.08, "C6": -0.08, "C8": -0.08, "C10": -0.08}, "work_function_eV": {"clean": 5.75, "with_it": 4.45}, "d_band_centre_of_the_bonded_atoms_when_clean_eV": -2.13, "largest_move_of_a_slab_atom_Å": 0.11, "wavenumbers_cm-1": "25 49 52 69 74 133 301 308 332 550 550 803 803 807 816 826 884 885 987 988 1042 1043 1096 1242 1329 1329 1396 1397 3141 3143 3153 3154 3162", "poses_and_their_eV_above_it_on_the_structures_mesh": [["Ir to 3 Ir", 0.0], ["Ir to 3 Ir", 0.12]], "structure_Å": "Ir1 0.00 0.00 1.96; C2 -0.50 -1.10 3.84; H3 -0.94 -2.10 3.81; C4 0.91 -0.80 3.83; H5 1.72 -1.52 3.80; C6 1.06 0.63 3.83; H7 2.00 1.17 3.80; C8 -0.26 1.21 3.81; H9 -0.49 2.27 3.77; C10 -1.22 0.14 3.83; H11 -2.30 0.25 3.80; Ir(s) -1.46 -0.81 0.05; Ir(s) 1.43 -0.83 0.05; Ir(s) -0.03 1.67 0.05"}, "run_times": ["a search for a fragment's poses with the learned potential PET-MAD (107 atoms): 522 s on 16 vCPUs (AMD EPYC).", "relaxations with a learned potential, and not DFT (107 atoms): 22 s on one shared H100.", "rev-vdW-DF2 relaxation of a slab, 3 runs (96 to 107 atoms): 58 to 957 s each on 16 vCPUs (AMD EPYC).", "rev-vdW-DF2 single point on a slab, with a search for lower electronic states, 3 runs (96 to 107 atoms): 30 to 742 s each on 16 vCPUs (AMD EPYC).", "r²SCAN+rVV10 single point on a slab, with a search for lower electronic states, 2 runs (96 to 107 atoms): 206 to 382 s each on 16 vCPUs (AMD EPYC).", "optB88-vdW single point on a slab, with a search for lower electronic states, 2 runs (96 to 107 atoms): 52 to 126 s each on 16 vCPUs (AMD EPYC).", "RPBE single point on a slab, with a search for lower electronic states, 2 runs (96 to 107 atoms): 39 to 79 s each on 16 vCPUs (AMD EPYC).", "rev-vdW-DF2 force constants of an adsorbate by finite differences in the DFT code, 2 runs (107 atoms): 1,043 to 1,415 s each on 16 vCPUs (AMD EPYC)."]}